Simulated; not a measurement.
{"formula": "Fe2Co4Zn2C", "space_group": "I4/mmm", "property": "optical response and colour of a metal", "method": {"name": "r²SCAN", "program": "dft", "known_error": "In our tests on 21 metals, its reflectance near 633 nm missed the measured one by 4 percentage points in the median, but by 19 to 28 in copper, TiN and AuAl₂, and in an earlier test by 38 in VN."}, "notes": ["The spectrum is that of independent particles, without local fields or spin–orbit coupling. The free electrons' damping isn't calculated, but taken as 0.1 eV. The transitions between bands are smeared by 0.1 eV, and their lifetimes, which would smooth peaks and dips, are left out.", "A reflectance is a flat surface's at normal incidence, and the colour is that of its mirror reflection in daylight. They and ε are means over polarisations. The film is free-standing and has that mean ε, and the sunlight is AM1.5G. The sphere is far smaller than the wavelength, and a value for a range is a mean over photon energy. The dip is the lowest clear local minimum from 390 to 750 nm, and its place is only rough.", "These are the figures of the magnetic order that is given, and can change much with that order. The plasma energy and colour can be far off if the moments are false.", "The lowest plasmon is taken as the first energy at which ε₁ rises through zero with an ε₂ under 2, or under 5 if that zero is sharp. The strongest peak of energy loss can lie far higher. Over 8 eV ε₁ often grazes zero, so the plasmon can be many eV wide, and another zero could have counted. Its energy hasn't been tested against measurement.", "The remaining notes are on the crystal's structure and ground state.", "r²SCAN puts the magnetic metals Cr, Fe and Co too low in energy beside many of their compounds, so one that has been made can seem unstable, most of all where that element is among its competing phases.", "r²SCAN can give a metal moments that are too large, or that the real one lacks, and can choose the wrong order."], "values": {"unscreened_plasma_energy_of_free_electrons_eV": 3.7, "least_unscreened_plasma_energy_over_polarisations_eV": 3.52, "polarisation_of_plasmon_and_onset": "along c", "lowest_plasmon_eV": 16.17, "interband_onset_eV": null, "reflectance_percent": {"450 nm": 46, "550 nm": 52, "633 nm": 56, "650 nm": 57}, "permittivity_at_633_nm": {"ε1": -2.7, "ε2": 20}, "dip_in_reflectance": {"wavelength_nm": 420, "reflectance_percent": 44}, "interband_ε2": {"0.5 eV": 50, "0.75 eV": 53, "1 eV": 42, "1.25 eV": 28, "1.5 eV": 21, "2 eV": 19, "3 eV": 13, "5 eV": 7.7}, "plasmonic_quality_−ε1/ε2_at_633_nm": 0.14, "colour_CIELAB": {"L*": 77, "a*": 2, "b*": 7, "C*": 7}, "sunlight_absorbed_by_an_opaque_piece_percent": 43, "daylight_through_a_10_nm_film_percent": 27, "width_of_hyperbolic_range_eV": 0.0, "absorption_of_a_small_sphere_in_water_um2_per_um3": {"400 to 700 nm": 16, "700 to 1350 nm": 5.4}, "mean_interband_ε2_from_800_to_2500_nm": 39}, "structure": {"cell": {"a": 5.557, "c": 6.417}, "sites": [["Fe", "4e", 0, 0, 0.2956], ["Co", "8h", 0.2443, 0.2443, 0], ["Zn", "4d", 0, 0.5, 0.25], ["C", "2a", 0, 0, 0]], "relaxed_in": "r²SCAN", "starting_structure": "a calculated one from the Alexandria database"}, "ground_state": {"method": "r²SCAN", "program": "dft", "energy_above_hull_meV_per_atom": 147, "magnetic_order": "ferromagnetic"}, "notes_on_the_results": {"notes": ["The free electrons' plasma energy is 3.70 eV (3.5 across c and 4.0 along c). The plasmon is given for light polarised along c, where the crystal conducts best. That polarisation's ε₁ first rises through zero at 1.50 eV, but with an ε₂ of 15 that is too damped to count as a plasmon. The lowest zero that is sharp, or has little loss, is the plasmon at 16.17 eV.", "For light polarised along c, the ε₂ of the transitions between bands is already over 1 at 0.3 eV, the lowest energy that is looked at, so no onset is given. A clear window, in which it stays under 1 just above the plasmon, is looked for only where the plasmon lies under 5 eV.", "At 633 nm, depending on the polarisation, it reflects 58% across c and 54% along c, a contrast of 4 points.", "The absorption of a small sphere of it in water has no strong, clear peak between 0.5 and 5 eV, but rises to 56 μm² per μm³ by 5 eV. The sphere's plasmon needs ε₁ near −3.5 and a small ε₂.", "From 4.55 eV to 5.55 eV, ε₁ is negative for one polarisation and positive for another, and that is the widest of several such stretches. But to count as hyperbolic it has to be larger in size than ε₂ in both, and no such range is 0.05 eV wide. Within that stretch it comes nearest at 5.23 eV, where ε is 0.63 + 7.7i across c and −0.59 + 7.3i along c."]}, "run_times": {"this_property": ["r²SCAN single point with independent-particle optics (9 atoms, 10×10×10 k-mesh, 135 bands, k·p interpolation between the k-points, spin-polarised): 5.4 min on 4 vCPUs (AMD EPYC)."]}}